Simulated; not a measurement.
{"formula": "Ca2ZnWO6", "space_group": "C2/m", "property": "Bader charges", "method": {"name": "r²SCAN, with Bader's analysis of the density", "program": "our DFT code", "known_error": "In our tests on over 100 crystals, our DFT code's and VASP's mean charges of an element differed by 0.01 e in the median, and by about 0.3 e at most, in perchlorates, where our DFT code's match a calculation with all the electrons."}, "notes": ["A Bader charge is not an oxidation state: in a salt it's usually smaller, and in an alloy it also counts how the atoms share the space.", "Our own script averages the atoms' charges, and gives any maximum of the density on a bond between two like atoms of a non-metal or metalloid to those atoms.", "The values leave out spin–orbit coupling.", "The remaining notes are on the crystal's structure and ground state.", "In a wide-gap oxide of Ti, V, Nb, Ta, Mo or W, the gap in r²SCAN is typically 0 to 15% below the measured edge of absorption, by our tests.", "With spin–orbit coupling a gap in r²SCAN is usually too narrow, so it needn't be nearer the real one than the gap without."], "structure": {"cell": {"a": 9.498, "b": 5.493, "c": 5.497, "beta": 125.02}, "sites": [["Ca", "4i", 0.2499, 0, 0.7313], ["Zn", "2a", 0, 0, 0], ["W", "2d", 0, 0.5, 0.5], ["O", "4i", 0.2648, 0, 0.1642], ["O", "8j", 0.0551, 0.2567, 0.3168]], "relaxed_in": "r²SCAN", "starting_structure": "a calculated one from the Alexandria database"}, "values": {"mean_charges_e": {"Ca": 1.62, "Zn": 1.41, "W": 3.12, "O": -1.3}, "mean_basin_volumes_Å3": {"Ca": 11.8, "Zn": 8.4, "W": 8.4, "O": 12.8}}, "ground_state": {"method": "r²SCAN", "program": "our DFT code", "energy_above_hull_meV_per_atom": 40, "magnetic_order": "none"}, "run_times": {"this_property": ["Our DFT code, r²SCAN single point with Bader charges (10 atoms, 7×7×7 k-mesh): 22 s on 4 vCPUs (AMD EPYC)."]}}